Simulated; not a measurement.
{"formula": "BaBi2Nb2O9", "space_group": "I4/mmm", "property": "surface energy and band edges", "of": {"face": "(1 0 2)", "terminations": ["O (out of NbO3), with Bi at 0.25 Å beneath it as cut", "NbO2 (out of NbO3), with NbO3 at 0.60 Å beneath it as cut"]}, "method": {"name": "r²SCAN on a slab", "program": "dft"}, "notes": ["The cut shares one plane's atoms unevenly between the two sides, and a face that ends in a whole plane can have very different values.", "The slab's two sides differ, so its energy and stress are their means, and any pair of numbers is in the order of the terminations.", "The slab is bare and stoichiometric. A learned potential (PET-OMat) chose its cut.", "The values leave out spin–orbit coupling.", "The remaining notes are on the crystal's structure and ground state.", "The gap in r²SCAN is typically 20 to 30% too narrow, by our tests."], "caution": "Some of these results are doubtful; see the notes after them.", "structure": {"cell": {"a": 3.943, "c": 24.663}, "sites": [["Ba", "2a", 0, 0, 0], ["Bi", "4e", 0, 0, 0.2012], ["Nb", "4e", 0, 0, 0.4105], ["O", "2b", 0, 0, 0.5], ["O", "4d", 0, 0.5, 0.25], ["O", "4e", 0, 0, 0.3351], ["O", "8g", 0, 0.5, 0.0822]], "relaxed_in": "r²SCAN", "starting_structure": "a calculated one from the Open Quantum Materials Database", "slab": {"atoms": 126, "thickness_A": 16.9, "surface_cell": {"a": 3.94, "b": 25.89, "gamma": 90.0}}}, "values": {"mean_surface_energy_J_per_m2": null, "ionisation_energy_eV": null, "electron_affinity_eV": null}, "ground_state": {"method": "r²SCAN", "program": "dft", "energy_above_hull_meV_per_atom": 21, "magnetic_order": "none"}, "notes_on_the_results": {"notes": ["As cut, the slab has an electric field inside, from a polar cut or from charge that passes between its sides, and it wasn't relaxed. Another termination of this face needn't have one. Such a field tilts a slab's levels, and makes its energy depend on its thickness. So its figures are unreliable, and none is given as a value.", "The cut breaks 7.8 Ba–O (2.79 to 2.83 Å), 4.9 Nb–O (1.98 to 2.21 Å) and 3.9 Bi–O (2.31 Å) bonds per nm², besides 7.8 Bi–O (2.93 Å) contacts, for the two new faces together.", "The remaining notes are on the crystal's structure and ground state.", "The crystal lies 21 meV per atom above another structure of this formula, one from the Materials Project in space group Cmc2_1."], "on_the_method": {"known_error": "None applies, since it gives no value."}}, "run_times": {"this_property": ["The learned potential PET-OMat, first guess at the structure, which DFT may not use (14 atoms): 7 s on 4 vCPUs (AMD EPYC).", "The learned potential PET-OMat, screening and relaxations of candidate slabs, 4 runs (at most 128 atoms): from 99 s (1 face) to 16 min (13 faces) on 16 vCPUs, summing to 23 min.", "r²SCAN single point, 13 runs: from 52 s (14 atoms, 1,200 k-points) to 11 min (126 atoms, 42 k-points, cell with vacuum) on 16 vCPUs (Intel Xeon), summing to 48 min.", "r²SCAN single point, 4 runs: from 16 s (14 atoms, 72 k-points) to 49 s (56 atoms, 3 k-points, cell with vacuum) on 4 vCPUs (Intel Xeon), summing to 2.0 min.", "r²SCAN relaxation in a fixed cell, 7 runs (cell with vacuum): from 56 s (56 atoms, 6 k-points, 8 steps) to 7.6 min (126 atoms, 20 k-points, 10 steps) on 16 vCPUs (Intel Xeon), summing to 24 min.", "r²SCAN single point with band energies, 3 runs (cell with vacuum): from 3.2 min (112 atoms, 8 k-points, bands at 18 k-points) to 6.5 min (126 atoms, 42 k-points, bands at 15 k-points) on 16 vCPUs (Intel Xeon), summing to 14 min.", "r²SCAN single point with band energies (14 atoms, 49 k-points, bands at 1 k-point): 8 s on 4 vCPUs (Intel Xeon).", "HSE06 single point with band energies (14 atoms, 49 k-points, bands at 2 k-points): 27 s on 16 vCPUs (Intel Xeon).", "HSE06 single point, 2 runs (cell with vacuum): 1.9 min (56 atoms, 3 k-points) and 16 min (84 atoms, 6 k-points) on 16 vCPUs (Intel Xeon).", "Together these used 34 vCPU-hours.", "These runs were for 5 cuts of its faces together."]}}